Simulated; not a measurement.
{"reaction": "[FeCl₃(H₂O)₃] + Cl⁻ ⇌ [FeCl₄]⁻ + 3 H₂O", "what": "Binding of Cl⁻, to give Fe(III) with 4 × chloride, at a net charge of −1", "ligand": {"name": "chloride", "as_a_neutral_molecule": "HCl", "SMILES_without_its_movable_protons,_and_with_its_donors_numbered": "[Cl-:1]"}, "about": "An equilibrium in water at 25 °C and infinite dilution, of the sort that decides what wet etches, cleans and polishes dissolve and keep in solution. A complex here has one central atom, and is given in its lowest form found, with whatever number of bound waters that has. Ions and ligands are crossed to fill series, so many of these species would really precipitate, polymerise or react further, or form too slowly to be seen, and none of that is considered.", "series": ["Binding of Cl⁻, to give M(III) with 4 × chloride, at a net charge of −1", "Binding of L, with a charge of −1, to give Fe(III) with 4 × L, at a net charge of −1", "Binding of Cl⁻, to give Fe(III) with n × chloride, at a net charge of +3 − n"], "method": {"solvent": "There are two models of the water, both inside a continuum. The fuller one gives each solute 12 explicit outer waters, beyond any that are bound to its centre. The other has no outer waters. The continuum has no hydrogen bonds, and hydrates small or highly charged ions too weakly, so without outer waters a reaction that neutralises charge is often too favourable by many powers of ten.", "structures": "The learned potential OrbMol-v2, with a cheap continuum and corrections from DFT, searched the number of bound waters, the donors, the protons' places, the shape and the conformation. The lowest forms were then relaxed in B3LYP-D4 by PySCF, in C-PCM water with SMD's radii, with def2-SVP on H to F, def2-TZVP on heavier atoms (less the main groups' f functions), and diffuse functions on N, chalcogens and halogens. They were ranked by their free energy in ωB97M-V, the main method, less 8 kJ/mol for each bound water, which is our estimate of its gain from outer waters. The lowest was given outer waters, as were any close second and any likely form with one or two more bound waters, which may last only among outer ones. The lowest of those was then taken, by that method and the potential's vibrations, or by DFT's own where those were in doubt. It's used in every method. The model with no outer waters uses the form from which that cluster was begun, which needn't be its own lowest. Except under its clusters, a species is described below as it is with no outer waters.", "outer_waters": "The learned potential searched about 250 arrangements of the outer waters on that form, and B3LYP-D4 relaxed the whole of the likeliest cluster in which the solute keeps its protons and ligands. Its vibrations are from one-sided differences of DFT's forces, less the potential's estimate of their anharmonic error. A solute X has the chemical potential of X(H₂O)₁₂, less that of (H₂O)₁₂ at a twelfth of the liquid's concentration. One minimum so stands for the liquid's many arrangements. Bound waters may come off as it relaxes, which leaves more than 12 outer ones, and those further ones are subtracted at water's own chemical potential. The solute's conformation isn't searched again among the waters, so it may keep an inner hydrogen bond that they would really open. A free ligand, or an ion with only water's ligands, usually has the mean of two or three independent searches. Any CCSD(T) value with outer waters is ωB97M-V's, plus what CCSD(T) changes in the reaction without them, in which each proton is for this counted as H₃O⁺ less H₂O. There is none if a species has another form among the waters.", "free_energies": "All methods share the terms for nuclear motion: a rigid rotor with B3LYP-D4's unscaled harmonic vibrations, from differences of its forces, with Grimme's free-rotor entropy for modes under about 100 cm⁻¹. Small imaginary wavenumbers, which waters' nearly free turns often give, count as real. The terms include the spin's multiplicity and the symmetry number, which for a complex and its clusters is that of its donors on the nearest ideal polyhedron, halved if it's chiral and its ligand isn't. A linear complex has the whole molecule's, if that is larger. Other forms, conformers and orbital degeneracy aren't counted. Solutes are at 1 mol/L, and water is the pure liquid.", "stand_ins": "So it searched again, with a closed-shell element standing in for the centre, for the forms of [FeCl₃(H₂O)₃], and for the forms and outer waters of [FeCl₄]⁻. DFT relaxed both results with the real element, and the second was taken if it was clearly lower or a new form.", "energies": "Final energies are single points by PySCF, in the def2-TZVPD basis with density fitting, in SMD's continuum of water at 25 °C, with SMD18's radii for Br and I and at least 2 Å for each metal. Elements past Kr have def2's scalar-relativistic core potentials, and there is no other relativity, no spin–orbit coupling and no counterpoise correction. The second continuum is C-PCM, with 1.2 times the van der Waals radii (1.32 Å for H, and at least 2.4 Å for metals) and no surface tensions. The values in a vacuum are on the same structures. There most ions with two or more negative charges don't bind their last electrons, which only the basis holds in. Open shells are unrestricted. Several fillings of the centre's open shell were tried where its levels lie close.", "water": "With outer waters, a water molecule's chemical potential is the step from (H₂O)₁₂ to (H₂O)₁₃, by the means of about 16 searches of each. Without them, it's that of one molecule in the continuum, at 55.34 mol/L.", "properties": "Charges, spins and Wiberg's bond orders are of ωB97M-V's orbitals in SMD, in intrinsic atomic orbitals that are built on the free atoms' Hartree–Fock orbitals. The frontier levels are that calculation's too, where the lowest empty one is often a diffuse state, and the dipole is about the centre of mass.", "tests": "Of 464 species that were searched again with twice the starts, 13 came out over 14 kJ/mol lower with outer waters, which is 2.5 powers of ten in a constant, and 13 as much higher. The largest fall was 25 kJ/mol. Of 925 searches of outer waters on ions that had several, 1 ended over 25 kJ/mol above their middle one, or the lower of two. Such a stray is left out, but wouldn't be noticed in a complex with a ligand, which nearly always has only one. In 189 reactions with no outer waters, ωB97M-V/def2-QZVPPD was 2.9 kJ/mol from the main method on average (4.2% of their free energies' mean size). In 189 reactions with no outer waters, ωB97M-V by Psi4 was 0.9 kJ/mol from the main method on average (1.3% of their free energies' mean size).", "runs": "The runs below include those on rival forms, whose warnings needn't apply to the forms that are used."}, "results": [{"model": "with 12 outer waters", "equation": "[FeCl₃(H₂O)₃] + Cl⁻ ⇌ [FeCl₄]⁻ + 3 H₂O", "known_error": "Against 553 binding constants that were measured, or follow from measured constants, ωB97M-V's values with 12 outer waters were 2.5 powers of ten off on average (50% of their mean size), with a mean error of +1.8. The other methods' average misses were: PBE0-D3(BJ) 3.3, r²SCAN-D4 2.9, CCSD(T) 2.5 (on 131). Between like-charged cases that differ only in the ion or the ligand, the 2741 changes were off by 67% of their measured mean size, and 92% of the 1754 of a power of ten or more had the right sign. Within one oxidation state, the 2708 changes were off by 67% of their measured mean size, and 92% of the 1736 of a power of ten or more had the right sign. The check of ωB97M-V, whose marks were 2 powers of ten, 50% and 85%, was missed. For the 270 with a ligand that we class, like this one, as binding by one donor, the mean error was +0.3, with a standard deviation of 1.9. For the 16 with this case's charges, the mean error was −0.1, with a standard deviation of 2.0. For the 19 with this ion, the mean error was +2.4, with a standard deviation of 4.2. For the 39 with this ligand, the mean error was −1.0, with a standard deviation of 2.0.", "scatter": "Independent searches of one solute's outer waters scatter by about 6 kJ/mol, which here is a standard deviation of about 1.5 in the value.", "log₁₀ K of binding": {"ωB97M-V": -7.4, "PBE0-D3(BJ)": -3.3, "r²SCAN-D4": -4.8}, "agreement": "The 3 methods agree in sign, and span 4.1, or 55% of ωB97M-V's value. They share the structures and the model of the water, whose errors aren't in that spread."}, {"model": "with no outer waters", "equation": "[FeCl₃(H₂O)₃] + Cl⁻ ⇌ [FeCl₄]⁻ + 3 H₂O", "known_error": "Against 553 binding constants that were measured, or follow from measured constants, ωB97M-V's values with no outer waters were 9.3 powers of ten off on average (185% of their mean size), with a mean error of +9.3. The other methods' average misses were: PBE0-D3(BJ) 10.0, r²SCAN-D4 10.1, LC-ωPBE-D3(BJ) 10.4, CCSD(T) 9.1 (on 188). Between like-charged cases that differ only in the ion or the ligand, the 2741 changes were off by 121% of their measured mean size, and 93% of the 1754 of a power of ten or more had the right sign. Within one oxidation state, the 2708 changes were off by 120% of their measured mean size, and 93% of the 1736 of a power of ten or more had the right sign. The check of ωB97M-V, whose marks were 2 powers of ten, 50% and 85%, was missed. For the 270 with a ligand that we class, like this one, as binding by one donor, the mean error was +6.9, with a standard deviation of 5.1. For the 16 with this case's charges, the mean error was +8.7, with a standard deviation of 4.2. For the 19 with this ion, the mean error was +18.2, with a standard deviation of 9.7. For the 39 with this ligand, the mean error was +8.3, with a standard deviation of 4.2.", "log₁₀ K of binding": {"ωB97M-V": 11.0, "PBE0-D3(BJ)": 13.8, "r²SCAN-D4": 13.1, "LC-ωPBE-D3(BJ)": 14.2}, "agreement": "The 4 methods agree in sign, and span 3.2, or 29% of ωB97M-V's value. They share the structures and the model of the water, whose errors aren't in that spread.", "in_another_continuum": {"ωB97M-V in C-PCM": 7.2}}], "free_energy's_parts_kJ_per_mol": {"ωB97M-V energy in a vacuum": -160.9, "ωB97M-V SMD solvation": 157.5, "B3LYP-D4 nuclear motion, with spin and symmetry": -59.5, "total with no outer waters": -63.0, "ωB97M-V change to the model with outer waters": 105.3, "total with 12 outer waters": 42.3}, "species": [{"species": "[FeCl₃(H₂O)₃]", "spin": "sextet", "spins_tried": ["sextet"], "ωB97M-V_⟨S²⟩": 8.758, "coordination_number": 6, "shape": "distorted octahedral", "opposite_each_other": ["Cl and H₂O", "Cl and H₂O", "Cl and H₂O"], "bonds_to_the_centre": [{"donor": "Cl", "B3LYP-D4_lengths_Å": [2.292, 2.293, 2.299], "ωB97M-V_bond_orders": [0.52, 0.52, 0.51]}, {"donor": "H₂O", "B3LYP-D4_lengths_Å": [2.194, 2.204, 2.217], "ωB97M-V_bond_orders": [0.16, 0.15, 0.15]}], "ωB97M-V_charges_e": {"Fe": 1.71, "Cl, on average": -0.66, "H₂O, on average": 0.09}, "ωB97M-V_spin_on_the_centre": 4.21, "most_positive_proton": {"on": "O", "ωB97M-V_charge_e": 0.434, "B3LYP-D4_bond_length_Å": 0.972}, "ωB97M-V_levels_eV": {"highest filled": -10.016, "lowest empty": -1.433}, "ωB97M-V_dipole_D": 15.12, "ωB97M-V_SMD_solvation_energy_kJ_per_mol": -152.9, "B3LYP-D4_zero_point_energy_kJ_per_mol": 201.9, "symmetry_number": 3, "searched": {"relaxations by the learned potential": 528, "constitutions ranked by DFT": 21, "forms that DFT began to relax": 18}, "other_forms": [{"form": "[FeCl₃(H₂O)₂]", "spin": "sextet", "shape": "trigonal bipyramidal", "donors": {"Cl": 3, "H₂O": 2}, "free_energy_above_it_with_no_outer_waters_kJ_per_mol": {"ωB97M-V": 9.8, "PBE0-D3(BJ)": 3.4, "r²SCAN-D4": 6.2, "LC-ωPBE-D3(BJ)": 2.7}}, {"form": "[FeCl₃(H₂O)]", "spin": "sextet", "shape": "tetrahedral", "donors": {"Cl": 3, "H₂O": 1}, "free_energy_above_it_with_no_outer_waters_kJ_per_mol": {"ωB97M-V": 12.1, "PBE0-D3(BJ)": 1.0, "r²SCAN-D4": 6.2, "LC-ωPBE-D3(BJ)": -1.1}}], "its_clusters_with_outer_waters": [{"hydrogen_bonds_given_to_the_outer_waters": 5, "hydrogen_bonds_taken_from_them": 2, "ωB97M-V_charge_on_them_e": 0.31, "B3LYP-D4_bonds_to_the_centre_Å": {"Cl": [2.322, 2.356, 2.368], "H₂O": [2.096, 2.133, 2.158]}, "ωB97M-V_chemical_potential_less_that_with_no_outer_waters_kJ_per_mol": -19.9}]}, {"species": "Cl⁻", "spin": "singlet", "ωB97M-V_most_negative_donor's_charge_e": -1.0, "ωB97M-V_levels_eV": {"highest filled": -8.9, "lowest empty": 2.17}, "ωB97M-V_dipole_D": 0.0, "ωB97M-V_SMD_solvation_energy_kJ_per_mol": -269.7, "B3LYP-D4_zero_point_energy_kJ_per_mol": 0.0, "symmetry_number": 1, "its_clusters_with_outer_waters": [{"hydrogen_bonds_given_to_the_outer_waters": 0, "hydrogen_bonds_taken_from_them": 4, "ωB97M-V_charge_on_them_e": -0.25, "ωB97M-V_chemical_potential_less_that_with_no_outer_waters_kJ_per_mol": -32.2}, {"hydrogen_bonds_given_to_the_outer_waters": 0, "hydrogen_bonds_taken_from_them": 4, "ωB97M-V_charge_on_them_e": -0.27, "ωB97M-V_chemical_potential_less_that_with_no_outer_waters_kJ_per_mol": -30.5}, {"hydrogen_bonds_given_to_the_outer_waters": 0, "hydrogen_bonds_taken_from_them": 4, "ωB97M-V_charge_on_them_e": -0.26, "ωB97M-V_chemical_potential_less_that_with_no_outer_waters_kJ_per_mol": -31.9}]}, {"species": "[FeCl₄]⁻", "spin": "sextet", "spins_tried": ["sextet"], "ωB97M-V_⟨S²⟩": 8.763, "coordination_number": 4, "shape": "tetrahedral", "bonds_to_the_centre": [{"donor": "Cl", "B3LYP-D4_lengths_Å": [2.231, 2.231, 2.231, 2.231], "ωB97M-V_bond_orders": [0.56, 0.56, 0.56, 0.56]}], "ωB97M-V_charges_e": {"Fe": 1.56, "Cl, on average": -0.64}, "ωB97M-V_spin_on_the_centre": 4.08, "ωB97M-V_levels_eV": {"highest filled": -10.354, "lowest empty": -1.303}, "ωB97M-V_dipole_D": 0.01, "ωB97M-V_SMD_solvation_energy_kJ_per_mol": -172.8, "B3LYP-D4_zero_point_energy_kJ_per_mol": 11.5, "B3LYP-D4_symmetric_stretch_of_the_bonds_to_the_centre_cm⁻¹": 313, "symmetry_number": 12, "searched": {"relaxations by the learned potential": 704, "constitutions ranked by DFT": 15, "forms that DFT began to relax": 8}, "other_forms": [{"form": "[FeCl₄(H₂O)]⁻", "spin": "sextet", "shape": "trigonal bipyramidal", "donors": {"Cl": 4, "H₂O": 1}, "free_energy_above_it_with_no_outer_waters_kJ_per_mol": {"ωB97M-V": 24.3, "PBE0-D3(BJ)": 29.4, "r²SCAN-D4": 27.8, "LC-ωPBE-D3(BJ)": 31.6}}], "B3LYP-D4_harmonic_wavenumbers_cm⁻¹": "95 95 119 119 120 313 354 354 354", "B3LYP-D4_atoms_Å": "Fe 0.000 0.000 0.000; Cl -1.418 -0.637 1.601; Cl -1.152 0.612 -1.810; Cl 1.214 1.725 0.725; Cl 1.356 -1.695 -0.518", "its_clusters_with_outer_waters": [{"hydrogen_bonds_given_to_the_outer_waters": 0, "hydrogen_bonds_taken_from_them": 4, "ωB97M-V_charge_on_them_e": -0.12, "B3LYP-D4_bonds_to_the_centre_Å": {"Cl": [2.217, 2.224, 2.235, 2.249]}, "ωB97M-V_chemical_potential_less_that_with_no_outer_waters_kJ_per_mol": 26.7}], "the_first_cluster's_B3LYP-D4_atoms_Å": "Fe 0.000 0.000 0.000; Cl -0.657 -0.237 2.111; Cl -1.786 0.123 -1.361; Cl 1.176 1.868 -0.204; Cl 1.268 -1.748 -0.577; O -1.874 -3.406 2.030; H -1.260 -2.657 1.955; H -2.064 -3.676 1.094; O -4.283 -2.071 2.264; H -4.170 -1.170 2.651; H -3.409 -2.529 2.318; O -6.855 1.169 2.853; H -5.921 0.963 3.103; H -7.222 1.688 3.585; O -6.251 1.966 0.215; H -6.558 1.825 1.137; H -6.454 1.103 -0.226; O -6.855 -0.554 -0.765; H -5.991 -1.023 -0.707; H -7.323 -0.801 0.071; O -3.604 1.930 0.898; H -4.532 1.958 0.547; H -3.096 1.423 0.243; O -2.676 -4.085 -0.500; H -3.329 -3.356 -0.584; H -2.014 -3.910 -1.207; O -4.205 0.526 3.125; H -3.653 0.794 3.875; H -3.875 1.044 2.342; O -4.388 -1.836 -0.435; H -4.371 -1.866 0.558; H -3.697 -1.194 -0.672; O -6.691 -3.252 2.662; H -6.831 -3.412 3.607; H -5.779 -2.873 2.596; O -8.076 -1.056 1.673; H -7.633 -1.848 2.059; H -7.696 -0.293 2.161; O -0.772 -3.564 -2.471; H -0.147 -2.961 -2.030; H -1.163 -3.031 -3.181"}], "run_times": ["a search by a learned potential (OrbMol-v2, with a cheap continuum), with single points by B3LYP-D4 in C-PCM water in PySCF, 3 runs (3 to 14 atoms): 18 to 186 s each on 8 vCPUs (AMD EPYC).", "relaxation of the likeliest forms by B3LYP-D4 in C-PCM water, in PySCF, 6 runs (5 to 13 atoms): 37 to 529 s each on 8 vCPUs (AMD EPYC, Intel Xeon).", "a search by a learned potential (OrbMol-v2, with a cheap continuum), with single points and forces by B3LYP-D4 in C-PCM water in PySCF, 2 runs (14 to 16 atoms): 195 to 222 s each on 8 vCPUs (AMD EPYC).", "a search by a learned potential (OrbMol-v2, with a cheap continuum and a closed-shell stand-in for the centre), with single points and forces by B3LYP-D4 in C-PCM water in PySCF, 2 runs (11 to 13 atoms): 141 to 185 s each on 8 vCPUs (AMD EPYC, Intel Xeon).", "relaxation of the likeliest forms by B3LYP-D4 in C-PCM water, in PySCF (3 atoms): 17 s on 4 vCPUs (AMD EPYC).", "vibrations by B3LYP-D4 in C-PCM water, in PySCF, 3 runs (3 to 7 atoms): 5 to 284 s each on 4 vCPUs (AMD EPYC, Intel Xeon).", "def2-TZVPD single points in PySCF, in four functionals in SMD water, and in ωB97M-V also in C-PCM and a vacuum, 8 runs (1 to 13 atoms): 9 to 467 s each on 4 vCPUs (AMD EPYC, Intel Xeon).", "vibrations by B3LYP-D4 in C-PCM water, in PySCF, 3 runs (8 to 13 atoms): 146 to 275 s each on 16 vCPUs (AMD EPYC, Intel Xeon).", "a search of outer waters by a learned potential (OrbMol-v2, with a cheap continuum), 5 runs (37 to 49 atoms): 419 to 846 s each on 32 vCPUs (AMD EPYC).", "relaxation with outer waters by B3LYP-D4 in C-PCM water, in PySCF, 6 runs (37 to 49 atoms): 310 to 1,102 s each on 16 vCPUs (AMD EPYC, Intel Xeon).", "vibrations with outer waters by B3LYP-D4 in C-PCM water, in PySCF, 8 runs (37 to 49 atoms): 642 to 1,553 s each on 32 vCPUs (AMD EPYC, Intel Xeon).", "def2-TZVPD single points in PySCF, in three functionals in SMD water, 2 runs (41 to 49 atoms): 1,012 to 1,509 s each on 16 vCPUs (AMD EPYC).", "single point by B3LYP-D4 in C-PCM water, in PySCF (1 atoms): 11 s on 4 vCPUs (AMD EPYC).", "def2-TZVPD single points in PySCF, in three functionals in SMD water, 3 runs (37 atoms): 535 to 639 s each on 8 vCPUs (AMD EPYC, Intel Xeon).", "a search by a learned potential (OrbMol-v2, with a cheap continuum and a closed-shell stand-in for the centre), with single points by B3LYP-D4 in C-PCM water in PySCF (11 atoms): 48 s on 8 vCPUs (AMD EPYC).", "a search for forms with more bound waters by a learned potential (OrbMol-v2, with a cheap continuum), with single points by B3LYP-D4 in C-PCM water in PySCF (11 atoms): 53 s on 8 vCPUs (AMD EPYC).", "a search of outer waters by a learned potential (OrbMol-v2, with a cheap continuum), with a closed-shell stand-in for the centre (41 atoms): 616 s on 32 vCPUs (Intel Xeon)."]}